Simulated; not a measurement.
{"material": "Im-3m Fe(100) on I4/m Ti₄O₅(001)", "family": "joints between two conductors", "design": {"substrate": "Ti4O5", "film": "Fe", "fit": 1}, "method": "One abrupt interface between two stoichiometric slabs in vacuum, at 0 K, with the film strained to the substrate. Indices are on the axes of each space group's standard setting. Each crystal was relaxed beforehand in r²SCAN+rVV10 in VASP. The learned potential PET-MAD ranked its faces and endings, and with D3 chose the arrangement, and but for magnetic metals and some other magnets set the film's thinning and inner displacements and each slab's far face, which DFT holds as they are. r²SCAN+rVV10 in our DFT code (PAW, 480 eV, dipole correction) relaxed up to 6 Å on each side of the interface, and the same atoms of each slab alone, for up to three pairs of endings. The values are those of the pair with the highest work of separation less the cost of its two cuts, which is the potential's less what the bare slabs gain in DFT.", "check_against_measurements": {"summary": "The works were compared with published values for 30 pairs. The 6 pairs of solid elements, whose values rest on estimated surface energies, were 0.27 J/m² off (root mean square), but the 24 of a metal on a carbide, nitride or boride, mostly measured as liquid drops and then raised by 28% (the median by which the solid metals' calculated surface energies exceed their liquids' measured surface tensions), were 1.3 J/m² too high on average, and their differences hardly beat predicting none (1.15 against 1.26 J/m²). The work functions of 41 faces, nearly all of elements, were 0.31 eV off, and 0.11 eV too low on average. Works between other compounds, and the distance, are unchecked. About a fifth of the library was added after this comparison: most of its magnets, ordered alloys and semimetals, every crystal of over 24 atoms, and those with Pr, Nd or a noble gas.", "properties": {"work of separation": {"bar": "missed, with an error in a change of 1.18 J/m², against a bar of 0.45 and 1.44 for predicting no change", "least_change_taken_as_resolved": "1.45 J/m²"}, "contact potential": {"bar": "missed, with an error in a change of 0.41 eV, against a bar of 0.30 and 0.82 for predicting no change", "least_change_taken_as_resolved": "0.45 eV"}}}, "warnings": ["Nothing tests how far the two crystals would react in time, or whether this interface could be grown. Other faces, endings or oxygen contents can give very different values."], "substrate": {"formula": "Ti4O5", "space_group": "I4/m", "lattice_lengths_A": [6.59, 6.59, 4.143], "face": "(001)", "cells_in_the_ending": 1, "outer_planes_before_relaxing": "Ti₄O₅, Ti₄O₅ at 2.1 Å", "on_the_relaxed_bare_face": "each element's outermost atom lies at a depth of 0.0 Å for O and 0.3 Å for Ti", "bare_work_function_eV": 2.08}, "film": {"formula": "Fe", "space_group": "Im-3m", "lattice_lengths_A": [2.855, 2.855, 2.855], "face": "(100)", "cells_in_the_ending": 1, "outer_planes_before_relaxing": "Fe, Fe at 1.4 Å, Fe at 2.9 Å", "note": "The lattice lengths are the unstrained crystal's, and the bare levels the strained film's.", "bare_work_function_eV": 3.8}, "fit": "5 cells of Fe(100) on 1 of Ti₄O₅(001), with [012] along [100], in 43.4 Å² and 99 atoms; the film is strained by +3.2% and +3.2% in the plane and −3.6% along its normal", "values": {"work_of_separation_J_per_m2": 3.61, "shortest_distance_across_A": 2.0, "contact_potential_eV": 1.72}, "standard_errors": {}, "definitions": {"work_of_separation_J_per_m2": "The energy to part the interface into two relaxed slabs, with the film still strained.", "shortest_distance_across_A": "The shortest distance between an atom of the substrate and one of the film.", "contact_potential_eV": "The film's work function less the substrate's, on the bare faces that join."}, "search": ["the learned potential PET-MAD, with D3's dispersion, relaxed 32 placings, and has a work of separation of 5.45 J/m² for this one", "Ti₄O₅ ends, before relaxing and in one cell of its face, in Ti₄O₅, Ti₄O₅ at 2.1 Å", "the potential has no spin, and was given Cr in place of Fe", "in the search, ferromagnetic Fe kept its bulk's structure throughout"], "other_endings": [], "bonding": "shortest distance across 2.00 Å (Fe–O, the film's atom first); contacts within 1.17 times their covalent radii and 0.7 Å of both atoms' shortest: Fe–O 11.5 per nm² at 2.00–2.03 Å, Fe–Ti 36.8 per nm² at 2.65–3.01 Å", "structure": {"cell_A": [[6.59, 0.0, 0.0], [0.0, 6.59, 0.0], [0.0, 0.0, 38.4]], "symbols": "Ti Ti Ti Ti O O O O O Ti Ti Ti Ti O O O O O Ti Ti Ti Ti O O O O O Ti Ti Ti Ti O O O O O Ti Ti Ti Ti O O O O O Ti Ti Ti Ti O O O O O Fe Fe Fe Fe Fe Fe Fe Fe Fe Fe Fe Fe Fe Fe Fe Fe Fe Fe Fe Fe Fe Fe Fe Fe Fe Fe Fe Fe Fe Fe Fe Fe Fe Fe Fe Fe Fe Fe Fe Fe Fe Fe Fe Fe Fe", "substrate_atoms": 54, "positions_from_the_learned_potential_A": [[5.19, 4.01, 7.8], [1.37, 2.57, 7.8], [4.1, 1.27, 7.82], [2.46, 5.3, 7.82], [3.28, 3.29, 7.55], [0.59, 4.48, 7.55], [5.97, 2.1, 7.56], [4.5, 5.88, 7.56], [2.06, 0.71, 7.55], [1.89, 0.56, 9.64], [4.68, 6.03, 9.64], [0.77, 4.71, 9.64], [5.8, 1.86, 9.65], [6.58, 6.58, 9.72], [3.8, 1.36, 9.8], [2.76, 5.23, 9.81], [1.23, 2.61, 9.73], [5.34, 3.98, 9.73], [5.17, 3.95, 11.82], [1.41, 2.63, 11.82], [4.03, 1.43, 11.81], [2.55, 5.15, 11.82], [3.29, 3.29, 11.84], [0.58, 4.58, 11.76], [6.0, 2.01, 11.77], [4.53, 5.95, 11.78], [2.05, 0.64, 11.78], [1.86, 0.56, 13.86], [4.73, 6.04, 13.86], [0.81, 4.7, 13.86], [5.79, 1.87, 13.87], [0.0, 6.58, 13.85], [3.79, 1.34, 13.8], [2.8, 5.26, 13.81], [1.22, 2.59, 13.84], [5.37, 3.99, 13.84], [5.17, 3.93, 15.85], [1.43, 2.65, 15.85], [4.07, 1.38, 15.79], [2.53, 5.19, 15.8], [3.3, 3.29, 15.86], [0.59, 4.55, 15.95], [6.01, 2.03, 15.95], [4.52, 5.9, 15.92], [2.08, 0.67, 15.92], [1.97, 0.69, 18.16], [4.63, 5.88, 18.16], [0.69, 4.63, 18.17], [5.91, 1.94, 18.17], [0.01, 6.58, 17.88], [3.98, 1.24, 17.86], [2.62, 5.33, 17.86], [1.27, 2.63, 17.87], [5.32, 3.94, 17.87], [3.96, 1.31, 30.85], [3.3, 3.29, 29.47], [3.96, 1.31, 28.09], [3.3, 3.29, 26.72], [3.96, 1.31, 25.34], [3.3, 3.29, 23.96], [3.96, 1.31, 22.59], [3.3, 3.29, 21.21], [3.96, 1.31, 19.83], [5.28, 3.95, 30.85], [4.62, 5.92, 29.47], [5.28, 3.95, 28.09], [4.62, 5.92, 26.72], [5.28, 3.95, 25.34], [4.62, 5.92, 23.96], [5.28, 3.95, 22.59], [4.62, 5.92, 21.21], [5.28, 3.95, 19.83], [1.33, 2.63, 30.85], [0.67, 4.61, 29.47], [1.33, 2.63, 28.09], [0.67, 4.61, 26.72], [1.33, 2.63, 25.34], [0.67, 4.61, 23.96], [1.33, 2.63, 22.59], [0.67, 4.61, 21.21], [1.33, 2.63, 19.83], [2.64, 5.27, 30.85], [1.98, 0.65, 29.47], [2.64, 5.27, 28.09], [1.98, 0.65, 26.72], [2.64, 5.27, 25.34], [1.98, 0.65, 23.96], [2.64, 5.27, 22.59], [1.98, 0.65, 21.21], [2.64, 5.27, 19.83], [0.01, 6.58, 30.85], [5.94, 1.97, 29.47], [0.01, 6.58, 28.09], [5.94, 1.97, 26.72], [0.01, 6.58, 25.34], [5.94, 1.97, 23.96], [0.01, 6.58, 22.59], [5.94, 1.97, 21.21], [0.01, 6.58, 19.83]], "relaxed_positions_A": [[5.19, 4.01, 7.8], [1.37, 2.57, 7.8], [4.1, 1.27, 7.82], [2.46, 5.3, 7.82], [3.28, 3.29, 7.55], [0.59, 4.48, 7.55], [5.97, 2.1, 7.56], [4.5, 5.88, 7.56], [2.06, 0.71, 7.55], [1.89, 0.56, 9.64], [4.68, 6.03, 9.64], [0.77, 4.71, 9.64], [5.8, 1.86, 9.65], [6.58, 6.58, 9.72], [3.8, 1.36, 9.8], [2.76, 5.23, 9.81], [1.23, 2.61, 9.73], [5.34, 3.98, 9.73], [5.17, 3.95, 11.82], [1.41, 2.63, 11.82], [4.03, 1.43, 11.81], [2.55, 5.15, 11.82], [3.29, 3.29, 11.84], [0.58, 4.58, 11.76], [6.0, 2.01, 11.77], [4.53, 5.95, 11.78], [2.05, 0.64, 11.78], [1.85, 0.68, 13.89], [4.73, 5.91, 13.9], [0.73, 4.72, 13.88], [5.86, 1.86, 13.89], [-0.0, 6.58, 13.87], [3.87, 1.27, 13.82], [2.72, 5.31, 13.83], [1.25, 2.67, 13.83], [5.34, 3.91, 13.84], [5.17, 4.0, 15.85], [1.41, 2.58, 15.85], [4.03, 1.39, 15.84], [2.56, 5.18, 15.84], [3.29, 3.29, 15.87], [0.62, 4.52, 15.97], [5.97, 2.06, 15.97], [4.52, 5.95, 15.98], [2.07, 0.63, 15.97], [1.96, 0.7, 18.22], [4.63, 5.88, 18.22], [0.7, 4.63, 18.22], [5.88, 1.95, 18.22], [-0.0, 6.59, 17.94], [3.97, 1.24, 17.88], [2.62, 5.34, 17.88], [1.24, 2.62, 17.87], [5.35, 3.96, 17.87], [3.95, 1.31, 30.86], [3.3, 3.29, 29.48], [3.95, 1.31, 28.1], [3.3, 3.29, 26.73], [3.95, 1.31, 25.35], [3.3, 3.29, 23.99], [3.96, 1.31, 22.61], [3.3, 3.29, 21.25], [3.93, 1.34, 19.91], [5.27, 3.95, 30.86], [4.61, 5.93, 29.48], [5.27, 3.95, 28.1], [4.61, 5.93, 26.73], [5.27, 3.95, 25.35], [4.61, 5.93, 23.99], [5.28, 3.95, 22.61], [4.61, 5.91, 21.24], [5.25, 3.92, 19.91], [1.32, 2.63, 30.86], [0.66, 4.61, 29.48], [1.32, 2.63, 28.1], [0.66, 4.61, 26.73], [1.32, 2.63, 25.35], [0.66, 4.61, 23.99], [1.31, 2.63, 22.61], [0.67, 4.6, 21.23], [1.34, 2.65, 19.91], [2.64, 5.27, 30.86], [1.98, 0.65, 29.48], [2.64, 5.27, 28.1], [1.98, 0.65, 26.73], [2.64, 5.27, 25.35], [1.98, 0.65, 23.99], [2.63, 5.27, 22.61], [1.98, 0.67, 21.24], [2.66, 5.24, 19.91], [0.0, 6.58, 30.86], [5.93, 1.97, 29.48], [0.0, 6.58, 28.1], [5.93, 1.97, 26.73], [0.0, 6.58, 25.35], [5.93, 1.97, 23.99], [0.0, 6.58, 22.62], [5.92, 1.98, 21.24], [0.0, 6.59, 19.94]], "largest_force_eV_per_A": 0.058}, "run_times": ["structure search with the learned potential PET-MAD and D3 (99 atoms): 142 s on 16 vCPUs (Intel Xeon).", "r²SCAN+rVV10 relaxation of a slab in our DFT code (99 atoms): 5,035 s on 16 vCPUs (AMD EPYC).", "r²SCAN+rVV10 relaxation of a slab in our DFT code, 3 runs (45 to 99 atoms): 182 to 2,785 s each on 16 vCPUs (AMD EPYC, Intel Xeon).", "r²SCAN+rVV10 single point of a slab in our DFT code (99 atoms): 1,103 s on 60 vCPUs (Intel Xeon).", "r²SCAN+rVV10 single point of a slab in our DFT code, 2 runs (45 to 54 atoms): 59 to 76 s each on 16 vCPUs (AMD EPYC)."]}